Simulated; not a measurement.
{"formula": "MgHgSi2As4", "space_group": "I-4", "property": "relaxed structure and formation energy", "method": {"name": "r²SCAN", "program": "dft", "known_error": "On compounds other than oxides and halides in our tests, it missed measured formation enthalpies by 0.06 eV per atom and volumes by 1.6% on average. Its competing phases and elements may have used one too. Put on one zero, their energies agreed within 0.13 meV per atom in nine of ten, but about one magnetic run in fifty ended in another state."}, "notes": ["A learned potential took the relaxation's first steps, and DFT finished it. No distortion of lower symmetry was looked for, except any that an order of spins or orbitals brings, so the crystal may be unstable against one.", "The values with spin–orbit coupling rest on a further run, with no atom moved. All the others leave it out.", "The hull is built from a list of measured and predicted phases of these elements, in the same method. Most of those were relaxed by a learned potential and then loosely by DFT, which in a few left the potential's cell as it was.", "A label such as Si1 counts that element's sites, in the structure's order.", "Our list of phases has no other structure of this formula, so none was compared."], "caution": "Some of these results are doubtful; see the notes after them.", "values": {"formation_energy_eV_per_atom": -0.236, "energy_above_hull_meV_per_atom": 17, "cohesive_energy_eV_per_atom": 3.11, "band_gap_eV": 1.14, "gap_is_direct": true, "least_direct_gap_eV": 1.14, "density_g_per_cm3": 5.09, "volume_Å3_per_atom": 23.67, "magnetic_order": "none", "formation_energy_with_spin_orbit_eV_per_atom": -0.244, "band_gap_with_spin_orbit_eV": 1.08, "least_direct_gap_with_spin_orbit_eV": 1.08, "dimensions_of_bonding": 3, "is_polar": false, "nearest_neighbours_Å": {"Si–As": 2.36, "Mg–As": 2.6, "Hg–As": 2.66}, "neighbours": {"Mg": "4 As at 2.60 Å [MgAs₄ tetrahedron, angles 105 to 118°]", "Hg": "4 As at 2.66 Å [HgAs₄ tetrahedron, angles 106 to 117°]", "Si1": "4 As at 2.36 Å [SiAs₄ tetrahedron]", "Si2": "4 As at 2.36 Å [SiAs₄ tetrahedron]", "As": "2 Si at 2.36 Å (116° apart), 1 Mg at 2.60 Å and 1 Hg at 2.66 Å"}, "lowest_mixture_of_other_formulas": [{"formula": "MgSiAs2", "space_group": "I-42d", "share_of_atoms": 0.5, "formation_energy_eV_per_atom": -0.421, "structure_is_from": "the Materials Project"}, {"formula": "SiAs2", "space_group": "Pbam", "share_of_atoms": 0.375, "formation_energy_eV_per_atom": -0.113, "structure_is_from": "the Materials Project"}, {"formula": "Hg", "share_of_atoms": 0.125}], "energy_above_that_mixture_meV_per_atom": 17}, "structure": {"cell": {"a": 5.901, "c": 10.878}, "sites": [["Mg", "2a", 0, 0, 0], ["Hg", "2c", 0, 0.5, 0.25], ["Si", "2b", 0, 0, 0.5], ["Si", "2d", 0, 0.5, 0.75], ["As", "8g", 0.2115, 0.2543, 0.6225]], "relaxed_in": "r²SCAN", "before_relaxation": {"source": "a calculated one from the Open Quantum Materials Database", "space_group": "I-4", "cell": {"a": 5.955, "c": 11.042}, "sites": [["Mg", "2a", 0, 0, 0], ["Hg", "2c", 0, 0.5, 0.25], ["Si", "2b", 0, 0, 0.5], ["Si", "2d", 0, 0.5, 0.75], ["As", "8g", 0.2129, 0.2543, 0.6227]]}}, "notes_on_the_results": {"notes": ["Through its 4 As, Mg shares corners with 4 Hg and 8 Si. Through its 4 As, Hg shares corners with 4 Mg and 8 Si. Through its 4 As, each Si shares corners with 4 Mg, 4 Hg and 4 Si (Si–As–Si 116°).", "The formation energy is relative to hcp Mg, solid Hg, diamond Si and black As (not its usual form).", "No moments survive from a start with parallel spins.", "The band gap is direct, at Γ.", "Without spin–orbit coupling, a narrow gap in r²SCAN of a compound of Sb, Te, Hg or Tl can be too wide as well as too narrow."]}, "run_times": {"relaxation_and_ground_state": ["The learned potential PET-MAD, first guess at the structure, which DFT may not use (8 atoms): 11 s on 4 vCPUs (AMD EPYC).", "r²SCAN single point, 3 runs (8 atoms): from 4 s (32 k-points) to 14 s (4×4×4 k-mesh, spin-polarised) on 4 vCPUs, summing to 26 s.", "r²SCAN relaxation (8 atoms, 4×4×4 k-mesh, 5 steps): 19 s on 4 vCPUs (Intel Xeon Platinum 8488C).", "r²SCAN single point with band energies, 2 runs (8 atoms, 4×4×4 k-mesh): 8 s (bands at 3 k-points) and 18 s (bands at 62 k-points) on 4 vCPUs (Intel Xeon 6975P-C).", "r²SCAN+SOC single point with band energies (8 atoms, 32 k-points, bands at 9 k-points): 14 s on 16 vCPUs (AMD EPYC).", "Together these used 9.2 vCPU-minutes."]}}